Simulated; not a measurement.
{"formula": "Pt3Zn2Ga", "space_group": "P-3m1", "property": "Bader charges", "method": {"name": "r²SCAN, with Bader's analysis of the density", "program": "our DFT code", "known_error": "In our tests on over 100 crystals, our DFT code's and VASP's mean charges of an element differed by 0.01 e in the median, and by about 0.3 e at most, in perchlorates, where our DFT code's match a calculation with all the electrons."}, "notes": ["A Bader charge is not an oxidation state: in a salt it's usually smaller, and in an alloy it also counts how the atoms share the space.", "Our own script averages the atoms' charges, and gives any maximum of the density on a bond between two like atoms of a non-metal or metalloid to those atoms.", "Electrons between the atoms, as in an electride, count as an atom's unless the density has a maximum there.", "The values leave out spin–orbit coupling."], "caution": "The crystal's structure or ground state is in some doubt; see the notes after the results.", "structure": {"cell": {"a": 4.329, "c": 5.307}, "sites": [["Pt", "1a", 0, 0, 0], ["Pt", "2d", "1/3", "2/3", 0.3449], ["Zn", "2d", "1/3", "2/3", 0.8459], ["Ga", "1b", 0, 0, 0.5]], "relaxed_in": "r²SCAN", "starting_structure": "a calculated one from the Alexandria database"}, "values": {"mean_charges_e": {"Pt": -0.76, "Zn": 0.69, "Ga": 0.89}, "mean_basin_volumes_Å3": {"Pt": 18.6, "Zn": 10.0, "Ga": 10.4}}, "ground_state": {"method": "r²SCAN", "program": "our DFT code", "energy_above_hull_meV_per_atom": 86, "magnetic_order": "none"}, "notes_on_the_results": {"notes": ["The remaining notes are on the crystal's structure and ground state.", "Another structure of this formula, one from Alexandria in space group Cmmm, lies 56 meV per atom below the crystal."]}, "run_times": {"this_property": ["Our DFT code, r²SCAN single point with Bader charges (6 atoms, 1,152 k-points): 11 s on 4 vCPUs (AMD EPYC)."]}}